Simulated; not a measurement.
{"formula": "BaLa2O4", "space_group": "Fd-3m", "property": "point defect", "of": {"defect": "Y on Ba's site"}, "method": {"name": "r²SCAN supercell at one k-point, searched from several starting structures in PBEsol, relaxed in VASP, given its energies by single points in our DFT code, corrected for its size, and set against HSE06's band edges", "program": "VASP 6.6.1 for the supercells' structures, with our DFT code for their energies, our DFT code for the band edges and the permittivity, and pydefect 0.10.1 for the correction", "known_error": "Twenty donors' levels were 0.15 eV from measured ones on average, but the seven deeper than 0.1 eV were 0.4 off and the worst 1.4; formation energies were 0.5 eV off for Schottky and Frenkel pairs, nearly all in halides, and a like calculation of neutral oxygen vacancies was 0.8 eV off. All those tests but the oxygen vacancies' had VASP's energies for the supercells, and not our DFT code's. The cells weren't relaxed again in our DFT code, which would usually change the energies only slightly."}, "notes": ["Charges from +1 to −1 were calculated, in a supercell of 56 atoms whose images lie 10.5 Å apart. There, at one mean-value k-point, away from Γ, VASP relaxed ten defect structures with PBEsol, and then, with r²SCAN, the best at each charge that the defect held. A relaxation stops, often at its first step in the second functional, once it is predicted to gain under 4 meV more in the first or 8 meV in the second, and that gain is counted. One that runs out of steps may have up to 50 meV left. The size correction (after Kumagai and Oba) uses a static permittivity of 18.3.", "Only the nearest neighbours are listed, so longer bonds may be left out. Where Y has a partly filled d shell, its levels are less sure, since r²SCAN misplaces such a shell. HSE06 often makes so wide a gap too narrow, by a few tenths of an eV or, in the widest, by over 2 eV, so levels may lie further from one edge or both than is given, and one just inside the true gap may be missed. The edges' error also passes into the formation energies of charged states, and of those with a shallow or localised carrier.", "The remaining notes are on the crystal's structure and ground state.", "The gap in r²SCAN is typically 20 to 30% too narrow, by our tests."], "caution": "Some of these results are doubtful; see the notes after them.", "structure": {"origin_choice": 2, "cell": {"a": 10.492}, "sites": [["Ba", "8a", 0.125, 0.125, 0.125], ["La", "16d", 0.5, 0.5, 0.5], ["O", "32e", 0.2679, 0.2679, 0.2679]], "relaxed_in": "r²SCAN", "starting_structure": "a calculated one from the Materials Project"}, "values": {"host_band_gap_eV": 4.84, "stable_charges": [1, 0], "further_charges_may_be_stable": true, "transition_levels": [{"charges": "+1/0", "above_valence_band_eV": null, "below_conduction_band_eV": null}], "formation_energy_with_fermi_level_at_valence_band_top_eV": {"+1": -2.63, "0": null, "-1": 7.36}, "formation_energy_with_fermi_level_in_mid_gap_eV": -0.21, "growth_for_these_energies": {"favours_the_defect": "most", "chemical_potentials_from_elements_at_0_K_eV": {"Y": -1.6, "Ba": -0.06}, "in_equilibrium_with": ["the phases into which the crystal would decompose, in its place", "solid BaO from the Materials Project", "solid Ba₂O from our own calculations", "solid BaY₂O₄ from the Materials Project"]}}, "ground_state": {"method": "r²SCAN", "program": "our DFT code", "energy_above_hull_meV_per_atom": 22, "magnetic_order": "none"}, "notes_on_the_results": {"notes": ["Aligned by the mean electrostatic potential, HSE06's valence-band top lies 0.66 eV below r²SCAN's, and its conduction-band bottom 0.15 eV above r²SCAN's, whose gap is 4.02 eV with the supercell's settings. Unless it is said below, a deep level stays put while those edges move, so its depth changes by that edge's shift.", "The formation energies and levels are from single points in our DFT code with r²SCAN, at the same k-point, on the structures that VASP relaxed: the perfect cell's and the defect's at charges of +1 and −1. The elements' energies are our DFT code's too, as the chemical potentials are. The structures, the spins, the orbitals that decide which states count, the trapped electron's binding and the band masses are VASP's. So are r²SCAN's own gap and band edges above.", "The level (+1/0) isn't settled: at a charge of 0, not every starting structure settled in the search for a distortion that traps its electron. It isn't known whether the defect can turn negative.", "At a charge of +1, it has 4 O at 2.23 Å, where Ba had 4 O at 2.60 Å.", "At a charge of −1 it or the atoms near it can rearrange, but the best such structure that was found misses being stable by 0.34 eV where it comes nearest: it has 3 O at 2.19 Å, where Ba had 4 O at 2.60 Å (of which 1 O is now 3.48 Å away), and lies 0.6 Å off the site.", "These energies put the crystal 9 meV per atom above its competing phases of other formulas, which is within the functional's error, so it is taken as level with them, which narrows the chemical potentials' range or fixes them.", "Much of the conduction-band bottom lies on La, whose 4f levels r²SCAN misplaces, so the defect's levels are less sure than usual.", "These further numbers aren't settled. At a charge of 0 the search for a trapped electron found one that is bound by 0.25 eV, but its atoms hadn't come to rest. The distortion that traps the electron costs 1.01 eV, so that its light would peak at 3.57 eV. With a calculated band mass of 0.52 free-electron masses, a hydrogen-like model would bind the electron at a charge of 0 by roughly 0.021 eV.", "These numbers aren't settled, and are only for information. With the Fermi level at the valence-band top, the formation energy came out at 2.19 eV or less at a charge of 0. A bound isn't a run's energy, but that of the next charge with a weakly bound carrier added.", "O₂ is taken as no richer than at 1000 K and 1 bar, and all else is at 0 K. With the Fermi level less than 2.63 eV above the valence-band top its energy is below zero, so it would form until it had pushed the Fermi level back.", "The remaining notes are on the crystal's structure and ground state.", "The crystal lies 22 meV per atom above another structure of this formula, one from the Materials Project in space group Pnma."]}, "run_times": {"this_property": ["Our DFT code, r²SCAN single point, 4 runs: from 4 s (14 atoms, 3×3×3 k-mesh) to 60 s (56 atoms, 1 k-point) on 4 vCPUs (Intel Xeon), summing to 2.6 min.", "Our DFT code, HSE06 single point with band energies (14 atoms, 16 k-points, bands at 1 k-point): 26 s on 16 vCPUs (AMD EPYC).", "Our DFT code, r²SCAN single point with band energies (14 atoms, 4×4×4 k-mesh, bands at 4 k-points): 9 s on 4 vCPUs (AMD EPYC).", "Our DFT code, r²SCAN DFPT Γ-point phonons, permittivity and Born charges with their ground state (14 atoms, 3×3×3 k-mesh, further k-points of its own for the field's response): 16 s on 16 vCPUs (AMD EPYC).", "pydefect, finite-size charge corrections, 17 runs: 2 to 4 s each on 4 vCPUs (AMD EPYC), summing to 43 s.", "Its runs, timed or not, include those on the perfect crystal, and any on an element, but not those behind its hull of competing phases."]}}